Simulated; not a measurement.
{"formula": "Pd2AgGa6", "space_group": "C2/m", "property": "optical response and colour of a metal", "method": {"name": "r²SCAN", "program": "dft", "known_error": "In our tests on 21 metals, its reflectance near 633 nm missed the measured one by 4 percentage points in the median, but by 19 to 28 in copper, TiN and AuAl₂, and in an earlier test by 38 in VN."}, "notes": ["The spectrum is that of independent particles, without local fields or spin–orbit coupling. The free electrons' damping isn't calculated, but taken as 0.1 eV. The transitions between bands are smeared by 0.1 eV, and their lifetimes, which would smooth peaks and dips, are left out.", "A reflectance is a flat surface's at normal incidence, and the colour is that of its mirror reflection in daylight. They and ε are means over polarisations. The film is free-standing and has that mean ε, and the sunlight is AM1.5G. The sphere is far smaller than the wavelength, and a value for a range is a mean over photon energy.", "The lowest plasmon is taken as the first energy at which ε₁ rises through zero with an ε₂ under 2, or under 5 if that zero is sharp. The strongest peak of energy loss can lie far higher. Over 8 eV ε₁ often grazes zero, so the plasmon can be many eV wide, and another zero could have counted. Its energy hasn't been tested against measurement."], "values": {"unscreened_plasma_energy_of_free_electrons_eV": 5.83, "least_unscreened_plasma_energy_over_polarisations_eV": 5.61, "polarisation_of_plasmon_and_onset": "none, as they are those of the mean ε", "lowest_plasmon_eV": 13.49, "interband_onset_eV": null, "reflectance_percent": {"450 nm": 67, "550 nm": 64, "633 nm": 62, "650 nm": 62}, "permittivity_at_633_nm": {"ε1": -2.5, "ε2": 28}, "interband_ε2": {"0.5 eV": 36, "0.75 eV": 29, "1 eV": 34, "1.25 eV": 38, "1.5 eV": 33, "2 eV": 28, "3 eV": 16, "5 eV": 6.4}, "plasmonic_quality_−ε1/ε2_at_633_nm": 0.09, "colour_CIELAB": {"L*": 84, "a*": -1, "b*": -2, "C*": 2}, "sunlight_absorbed_by_an_opaque_piece_percent": 34, "daylight_through_a_10_nm_film_percent": 14, "width_of_hyperbolic_range_eV": 0.0, "absorption_of_a_small_sphere_in_water_um2_per_um3": {"400 to 700 nm": 11, "700 to 1350 nm": 4.0}, "mean_interband_ε2_from_800_to_2500_nm": 34}, "structure": {"cell": {"a": 14.098, "b": 3.294, "c": 7.516, "beta": 119.94}, "sites": [["Pd", "4i", 0.3363, 0, 0.6707], ["Ag", "2a", 0, 0, 0], ["Ga", "4i", 0.0338, 0, 0.3775], ["Ga", "4i", 0.2975, 0, 0.2998], ["Ga", "4i", 0.3563, 0, 0.037]], "relaxed_in": "r²SCAN", "starting_structure": "a calculated one from the Alexandria database"}, "ground_state": {"method": "r²SCAN", "program": "dft", "energy_above_hull_meV_per_atom": 91, "magnetic_order": "none"}, "notes_on_the_results": {"notes": ["The free electrons' plasma energy is 5.83 eV (6.0 along b, 5.9 nearly perpendicular to the bc plane and 5.6 at 9° from c). With the transitions between bands, the lowest plasmon lies at 13.49 eV, where the mean ε₁ rises through zero and ε₂, with the free electrons' part, is 0.82.", "Up to 8 eV, the mean ε₂ of the transitions between bands has a local peak of 38 at 1.2 eV. It is already over 1 at 0.3 eV, the lowest energy that is looked at, so no onset is given. A clear window, in which it stays under 1 just above the plasmon, is looked for only where the plasmon lies under 5 eV.", "At 633 nm, by axis, ε is −12 + 26i along b, −8.7 + 28i at 53° from c and 13 + 29i at 23° from a. Depending on the polarisation, the reflectance runs from 55 to 67%, a contrast of 12 points.", "The absorption of a small sphere of it in water has no strong, clear peak between 0.5 and 5 eV, but rises to 77 μm² per μm³ by 5 eV. The sphere's plasmon needs ε₁ near −3.5 and a small ε₂.", "From 0.99 eV to 2.34 eV, ε₁ is negative for one polarisation and positive for another. But to count as hyperbolic it has to be larger in size than ε₂ in both, and no such range is 0.05 eV wide. Within that stretch it comes nearest at 1.96 eV, where ε is −12 + 26i along b and 13 + 29i at 23° from a."]}, "run_times": {"this_property": ["r²SCAN single point with independent-particle optics (9 atoms, 432 k-points, 216-point k-mesh for the optics, 124 bands, k·p interpolation between the k-points): 2.0 min on 4 vCPUs (AMD EPYC)."]}}